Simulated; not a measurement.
{"defect": "a vacancy of O", "passivant": "F", "place": "2.5 Å into the amorphous SiO₂ from interface 1, the Ga face, (0001), of GaN under SiO₂", "stack": "SiO₂ on the polar faces of GaN", "series": ["the passivants of one O vacancy (at O263, a vacancy of O) in a stack of SiO₂ on the polar faces of GaN, by the passivant", "F at the O vacancy of amorphous SiO₂ in a stack of SiO₂ on the polar faces of GaN, by its depth at interface 1, the Ga face, (0001), of GaN under SiO₂"], "model": "The clean cell has 266 atoms and is 11.5 × 11.5 Å in the plane. It repeats 12 Å of GaN and 13 Å of amorphous SiO₂, with no vacuum. In the plane the GaN has r²SCAN's lattice constant (a = 3.184 Å). The film is one small, fully bonded network of about 2.3 g/cm³, which stands in for the glass. Interface 1 has 12 Ga–O bonds to the film. Interface 2 has seven N–Si and four N–Ga bonds to the film, with four Ga atoms in the film beside it. Both faces' bonding was chosen by counting electrons, to fill every bond and to offset the crystal's polarisation. The cell has one threefold Ga atom and three threefold O atoms. The cell is one of 48 networks that were annealed by switching bonds under a model of springs, with six H atoms on chosen sorts of site. The learned potential PET-MAD relaxed the lowest, and r²SCAN chose among eight for a low energy, a clean gap, a small field in the channel and a usual density. The cell was aged until 47 anneals and pushes with PET-MAD proposed nothing that r²SCAN put 0.01 eV lower. r²SCAN then relaxed its atoms and its period. A real interface has many local structures, and this is only one.", "method": "Plane-wave PAW DFT in our DFT code, with waves that fade out about a cutoff of 510 eV and end at 561, the one k-point (¼, ¼, ¼) and 0.01 eV of Gaussian smearing. The meta-GGA r²SCAN and the screened hybrid HSE06 each relaxed all the atoms, at a fixed lattice. The learned potential PET-MAD, which knows no charge, relaxed 48 starts of the bare defect and 48 with the passivant, and proposed their forms. Rough neutral single points, and then the relaxed states' orbitals, suggested which charges could be stable with the Fermi level between about -1.0 and 4.8 eV on HSE06's scale below. No charge past ±4 was tried, nor past ±2 in a cell that differs from the clean one only by an O atom or an added H. r²SCAN relaxed the likeliest forms, and any that were built by rule, with the charge +2, +1 or 0 when bare and +1, 0 or −1 with the passivant. In each charge that the bare defect or the passivated one held, it also relaxed any new form among the lowest two that another learned potential found from those forms and 32 or more distortions. For the bare and the passivated defect that search had two rounds, whose starts and forms are counted together, repeats included. The second had more and other distortions, and handed up to twice as many forms to r²SCAN. HSE06 relaxed the lowest of them, and further starts. Each charge's lowest state was then solved again with a free spin and a search for lower electronic states. A charge counts only if it stays at the defect, and its periodic images are removed by this study's own solution of Komsa and Pasquarello's model for layered dielectrics. The single points are only of the charges that HSE06 holds. So small a cell can't show a shallow level. A layer's band edges are calculated apart, in the same functional on a k-mesh, and lined up by the potential at its inner atoms. They are the bulk material's, and lack a thin layer's confinement, though a monolayer's are those of the lone sheet. A crystal's have r²SCAN's shift from spin–orbit coupling, which nothing else has, and a glass's lie in the tails of its bands. No energy has vibrations or temperature.", "known_errors": "Against 10 measured activation energies of H₂'s reaction with dangling bonds and of the H's loss, with zero-point terms, HSE06 was 0.35 eV off on average (16% of their size). That missed our marks, but beat predicting no change between like cases. The others' mean misses were: HISS 0.36 eV (17%), r²SCAN 0.39 eV (18%). At the Si and Ge of a channel, its barriers counted from H₂ in the gas were on average 0.33 eV too low (21%), and its energies to free an H atom 0.48 eV too high (18%). Some of the measured barriers count from H₂ dissolved in the oxide, which could move that first error by 0.1 eV (6%) either way. Those are all in Si, SiGe, SiC or SiO₂, and no other material's, passivant's or step's energy was checked. r²SCAN's anharmonic X–H stretches were on average 2.6% from 12 measured ones, some of them on free surfaces. That failed our check, as it did no better between like cases than predicting no change. Against 10 measured levels of dangling bonds at Si and SiC under SiO₂, HSE06 was 0.58 eV off on average (28% of the gap). That failed our check, as it did no better between like cases than predicting no change. On Si its +1/0 levels were on average 0.31 eV too low (28%), and its 0/−1 levels 0.13 eV too high (12%). On SiC those of a C adatom over a second-layer C, which may not be the measured centre, were 2.01 eV too high (62%). On the hollow site, which was tried afterwards, its +1/0 level was 0.43 eV too low (13%), and its 0/−1 level 0.92 eV too high (28%). Against 46 measured levels of main-group defects in bulk crystals, placed in the middle of such stacks' channels, HSE06 gave a value for 43, and was 0.13 eV off on average (7% of the gap). That missed our marks, but beat predicting no change between like cases. Against 24 measured levels of transition metals placed likewise, HSE06 was 0.18 eV off on average (13% of the gap). That passed our check. Against 9 measured levels in insulators, which are less surely assigned, HSE06 gave a value for 7, and was 0.54 eV off on average (8% of the insulator's calculated gap), mostly too low. That missed our marks, but beat predicting no change between like cases. Against 36 measured valence offsets at insulators, HSE06 was 0.73 eV off on average (36% of their size), mostly too low. That missed our marks, but beat predicting no change between like cases. HSE06's isotropic hyperfine couplings were a median of 22% from 9 measured ones. That missed our marks, but beat predicting no change between like cases. This stack's HSE06 barrier for holes from GaN into amorphous SiO₂, at its (0001) face, is 1.16 eV (53%) under the median of 4 laboratories' measurements, which span 1.4 eV. This stack's HSE06 barrier for holes from GaN into amorphous SiO₂, at its (000-1) face, is 1.60 eV (60%) under the median of 2 laboratories' measurements, which span 1.1 eV. This stack's HSE06 barrier for electrons from GaN into amorphous SiO₂, at its (0001) face, is 0.31 eV (11%) over one laboratory's measurement. This stack's HSE06 barrier for electrons from GaN into amorphous SiO₂, at its (000-1) face, is 1.10 eV (52%) over one laboratory's measurement. A 4×4 k-mesh moved r²SCAN's formation energies of seven defects by up to 0.03 eV (about 1%) in a stack on Si that is 12 Å wide, and a Si vacancy's by 0.18 eV (about 5%) in one of 11 Å. The search for forms had one round unless the method says two, and it can miss a lower one, above all in a glass. After one round, a harder search put some charge over 0.1 eV lower in r²SCAN in 18 of 70 random defects, by 0.55 eV on average (19% of those formation energies) and up to 1.3. After two, a third round did so in 8 of 50 others, by 0.47 eV on average (23% of those formation energies) and up to 1.0. A state with fewer than two unpaired electrons had our DFT code's light search for lower electronic states, and its standard one lowered none of 180 such states. In 139 defects, VASP's r²SCAN levels on the same structures differed by 0.02 eV on average (0.8% of the first layer's HSE06 gap). In 69 cases, VASP's r²SCAN binding energy on the same structures differed by 0.03 eV on average (0.5%).", "notes": ["In HSE06's charge −1 the passivant has left the defect's own atoms, and bonds to Ga144.", "The lone interstitial: In HSE06's charge −1 it brings the new bonds Ga157–O213 and Si186–F267. Charge +1 is lower in part of the gap, with holes in a new bond between two of the stack's anions beside the F.", "Bare: In HSE06's charge +2 one of the stack's own H atoms has left its bond (Ga141–H155), which makes another defect. Its energy and levels include that reaction.", "Bare: The defect may have further levels in its own layer's wider gap, since a charge whose orbital lies in the bands of GaN can't be kept on it here.", "With the passivant: The defect may have further levels in its own layer's wider gap, since a charge whose orbital lies in the bands of GaN can't be kept on it here."], "conventions": "Edges, levels and orbitals count from each functional's own valence edge of GaN, where that layer comes nearest to the bare defect, though a lone interstitial inside that layer counts from the edge at its own place. A built-in field makes that edge vary with depth, which moves any energy that changes the charge. A binding energy is what it takes to remove the passivant, and a reaction energy is negative where passivation gives energy off. An energy at an edge or at mid-gap has the Fermi level there in GaN, and each defect in its lowest held charge. Atoms keep their numbers in the clean stack, added ones follow those, and z runs across the layers. Each near atom is at its periodic image nearest the defect, so a bond may cross the cell's edge. An IAO charge is an atom's charge in our DFT code's intrinsic atomic orbitals.", "band_edges_eV": {"HSE06": {"GaN": {"valence": 0.0, "conduction": 3.21}, "amorphous SiO₂": {"valence": -1.05, "conduction": 6.42}}, "HISS": {"GaN": {"valence": 0.0, "conduction": 4.06}, "amorphous SiO₂": {"valence": -1.33, "conduction": 7.21}}, "TASK": {"GaN": {"valence": 0.0, "conduction": 3.11}, "amorphous SiO₂": {"valence": -0.93, "conduction": 7.57}}, "r²SCAN": {"GaN": {"valence": 0.0, "conduction": 2.36}, "amorphous SiO₂": {"valence": -0.76, "conduction": 5.6}}, "G₀W₀ from HSE06, in the bulk crystal, on HSE06's scale, with no like correction to the defect's levels": {"known_error": "G₀W₀'s edges aren't shown to be better than the hybrids'. It has no vertex terms or vibrations, its gap of Si is 1.41 eV, or 26% over the 1.12 measured at room temperature, and a start from r²SCAN made seven crystals' gaps 6 to 15% narrower.", "GaN": {"valence": -0.8, "conduction": 3.11}}}, "binding_energy_eV": {"against a free F atom": {"with both in charge +1": {"HSE06": 6.98, "HISS": 7.27, "r²SCAN": 7.12}, "with both in charge 0": {"HSE06": 4.66, "HISS": 4.89, "r²SCAN": 5.03}, "at the valence edge": {"HSE06": 4.46, "HISS": 4.33, "r²SCAN": 5.31}, "at mid-gap": {"HSE06": 6.07, "HISS": 6.36, "r²SCAN": 6.29}, "at the conduction edge": {"HSE06": 4.76, "HISS": 5.32, "r²SCAN": 5.11}}, "against interstitial F, as found at one place 4.2 Å into the amorphous SiO₂": {"at the valence edge, with that as the fluoride ion": {"HSE06": 3.52, "r²SCAN": 3.51}, "at mid-gap, with that as the fluoride ion": {"HSE06": 3.52, "r²SCAN": 3.31}, "at the conduction edge, with that as the fluoride ion": {"HSE06": 0.61, "r²SCAN": 0.95}, "at the valence edge, with that in its lowest charge, which in HSE06 is +1": {"HSE06": 2.15, "r²SCAN": 2.99}}}, "reaction_energy_at_mid-gap_eV": {"exchanging atoms with F₂ molecules": {"HSE06": -5.29, "HISS": -5.71, "r²SCAN": -5.44}, "from HF, giving off 1/2 H₂": {"HSE06": -2.39, "HISS": -2.67, "r²SCAN": -2.62}}, "effect on the gap of GaN": {"bare, it has a deep level in the gap; with the passivant, it has a deep level in the gap": ["HSE06", "HISS", "TASK"], "bare, it has a deep level in the gap; with the passivant, it has the charge +1 across the gap, as a fixed charge or an ionised donor": ["r²SCAN"]}, "lowest_held_charges_as_the_Fermi_level_rises_through_that_gap": {"bare": {"HSE06": ["+2", "0"], "HISS": ["+2", "0"], "TASK": ["+2", "0"], "r²SCAN": ["+2", "0"]}, "passivated": {"HSE06": ["+1", "−1"], "HISS": ["+1", "−1"], "TASK": ["+1", "0", "−1"], "r²SCAN": ["+1"]}}, "charge_transition_levels_eV": {"bare": {"+2/+1, which are never the lowest together in HSE06": {"HSE06": 2.52, "HISS": 2.94, "TASK": 2.04, "r²SCAN": 1.81}, "+2/0": {"HSE06": 1.67, "HISS": 2.12, "TASK": 1.27, "r²SCAN": 1.08}, "+1/0, which are never the lowest together in HSE06": {"HSE06": 0.82, "HISS": 1.3, "TASK": 0.5, "r²SCAN": 0.35}}, "passivated": {"+1/0, which are never the lowest together in HSE06": {"HSE06": 3.14, "HISS": 3.67, "TASK": 2.61, "r²SCAN": 2.44}, "+1/−1": {"HSE06": 3.13, "HISS": 3.65, "TASK": 2.76, "r²SCAN": 2.52}, "0/−1, which are never the lowest together in HSE06": {"HSE06": 3.12, "HISS": 3.63, "TASK": 2.9, "r²SCAN": 2.59}}}, "agreement_of_the_functionals": {"spread_of_the_binding_energy_at_mid-gap": "0.29 eV, or 5% of HSE06's binding energy", "all_give_the_reaction_with_the_elements_one_sign": true}, "bare_at_mid-gap_in_HSE06": [{"charge": "+2", "net_spin_moment_mu_B": 0, "atoms": [{"atom": "Si181", "bonds_angstrom": {"O264": 1.557, "O245": 1.558, "O265": 1.561}, "bond_angles_degrees": [119.0, 119.5, 121.4], "iao_charge": 1.91, "iao_charge_in_the_clean_stack": 1.84}, {"atom": "Si178", "bonds_angstrom": {"H155": 1.48, "O223": 1.619, "O154": 1.622, "O219": 1.633}, "bond_angles_degrees": [108.0, 108.3, 108.7, 108.9, 111.3, 111.6], "iao_charge": 1.56, "iao_charge_in_the_clean_stack": 1.82}, {"atom": "Ga136", "bonds_angstrom": {"N129": 1.867, "N121": 1.899, "N122": 1.899}, "bond_angles_degrees": [114.9, 117.3, 118.7], "iao_charge": 0.97, "iao_charge_in_the_clean_stack": 0.96}, {"atom": "O153", "bonds_angstrom": {"Si185": 1.628, "Ga150": 1.85}, "bond_angles_degrees": [115.6], "iao_charge": -0.86, "iao_charge_in_the_clean_stack": -0.81}, {"atom": "Ga141", "bonds_angstrom": {"N125": 1.849, "N123": 1.856, "N126": 1.871}, "bond_angles_degrees": [116.7, 117.3, 118.5], "iao_charge": 0.96, "iao_charge_in_the_clean_stack": 0.65}, {"atom": "H155", "bonds_angstrom": {"Si178": 1.48}, "iao_charge": -0.2, "iao_charge_in_the_clean_stack": -0.09}], "distances_across_the_defect_angstrom": {"Si181–Si178": 4.31}, "new_bonds_angstrom": {"H155–Si178": 1.48}, "broken_bonds_angstrom": {"Ga136–O153": 2.94, "Ga141–H155": 3.54}, "largest_move_of_a_host_atom_angstrom": {"within 5 Å": 1.88, "beyond": 0.54}, "included_correction_for_periodic_images_eV": 0.48}], "passivated_in_HSE06": [{"charge": "0", "net_spin_moment_mu_B": 1, "atoms": [{"atom": "F267", "bonds_angstrom": {"Si181": 1.726, "Si178": 1.783}, "bond_angles_degrees": [143.6], "iao_charge": -0.46}, {"atom": "Si181", "bonds_angstrom": {"O265": 1.585, "O245": 1.585, "O264": 1.588, "F267": 1.726}, "bond_angles_degrees": [100.0, 101.1, 106.6, 114.2, 114.9, 117.1], "iao_charge": 1.89, "iao_charge_in_the_clean_stack": 1.84}, {"atom": "Si178", "bonds_angstrom": {"O154": 1.563, "O219": 1.577, "O223": 1.582, "F267": 1.783}, "bond_angles_degrees": [98.8, 98.9, 102.1, 111.0, 115.3, 124.8], "iao_charge": 1.86, "iao_charge_in_the_clean_stack": 1.82}, {"atom": "Ga144", "bonds_angstrom": {"N126": 1.985, "N131": 1.992, "N132": 2.005}, "bond_angles_degrees": [105.9, 107.2, 108.5], "iao_charge": 0.58, "iao_charge_in_the_clean_stack": 0.97}], "distances_across_the_defect_angstrom": {"Si181–Si178": 3.33}, "new_bonds_angstrom": {"Si178–F267": 1.78, "Si181–F267": 1.73}, "largest_move_of_a_host_atom_angstrom": {"within 5 Å": 0.39, "beyond": 0.05}, "hirshfeld_spins": {"Ga144": 0.5}, "hyperfine_couplings_MHz": [{"atom": "Ga144", "isotope": "Ga-69", "isotropic": 3213.8, "principal_values": [3112.1, 3112.4, 3416.8]}, {"atom": "F267", "isotope": "F-19", "isotropic": 85.1, "principal_values": [74.9, 75.2, 105.3]}, {"atom": "N132", "isotope": "N-14", "isotropic": 36.8, "principal_values": [33.5, 33.6, 43.1]}, {"atom": "N131", "isotope": "N-14", "isotropic": 34.3, "principal_values": [31.0, 31.1, 40.7]}], "localised_orbitals": [{"eV": 2.4, "spin": "up", "filling": 1.0, "share_on_the_near_atoms": 0.69, "largest_shares": {"Ga144": 0.48, "N131": 0.08, "N132": 0.08, "N126": 0.08}}], "included_correction_for_periodic_images_eV": -0.03}, {"charge": "−1", "net_spin_moment_mu_B": 0, "atoms": [{"atom": "F267", "bonds_angstrom": {"Ga144": 1.774}, "iao_charge": -0.52}, {"atom": "Si181", "bonds_angstrom": {"O265": 1.634, "O264": 1.634, "O245": 1.644, "Si178": 2.384}, "bond_angles_degrees": [101.6, 106.2, 106.3, 107.5, 114.6, 119.6], "iao_charge": 1.38, "iao_charge_in_the_clean_stack": 1.84}, {"atom": "Si178", "bonds_angstrom": {"O154": 1.631, "O219": 1.635, "O223": 1.644, "Si181": 2.384}, "bond_angles_degrees": [102.0, 103.8, 105.1, 105.4, 116.8, 121.2], "iao_charge": 1.4, "iao_charge_in_the_clean_stack": 1.82}, {"atom": "Ga136", "bonds_angstrom": {"N129": 1.874, "N121": 1.899, "N122": 1.908}, "bond_angles_degrees": [113.3, 116.5, 118.9], "iao_charge": 0.97, "iao_charge_in_the_clean_stack": 0.96}, {"atom": "O153", "bonds_angstrom": {"Si185": 1.634, "Ga150": 1.849}, "bond_angles_degrees": [116.2], "iao_charge": -0.86, "iao_charge_in_the_clean_stack": -0.81}], "distances_across_the_defect_angstrom": {"Si181–Si178": 2.38}, "new_bonds_angstrom": {"Ga144–F267": 1.77, "Si178–Si181": 2.38}, "broken_bonds_angstrom": {"Ga136–O153": 2.85}, "largest_move_of_a_host_atom_angstrom": {"within 5 Å": 0.51, "beyond": 0.48}, "localised_orbitals": [{"eV": 0.8, "spin": "both", "filling": 1.0, "share_on_the_near_atoms": 0.9, "largest_shares": {"Si181": 0.24, "Si178": 0.22, "O219": 0.09, "O265": 0.07}}], "included_correction_for_periodic_images_eV": 0.14}], "higher_forms_with_the_passivant": {"charge +1": {"r²SCAN": [{"eV_higher": 1.24, "net_spin_moment_mu_B": 0, "new_bonds_angstrom": {"Si178–F267": 1.59}, "broken_bonds_angstrom": {"Ga136–O153": 2.93}}]}, "charge 0": {"r²SCAN": [{"eV_higher": 1.0, "net_spin_moment_mu_B": 1, "new_bonds_angstrom": {"Si181–F267": 1.59}}, {"eV_higher": 1.44, "net_spin_moment_mu_B": 1, "new_bonds_angstrom": {"Si178–F267": 1.61}}]}, "charge −1": {"r²SCAN": [{"eV_higher": 0.48, "net_spin_moment_mu_B": 0, "new_bonds_angstrom": {"Si178–F267": 1.79, "Si181–F267": 1.72}, "broken_bonds_angstrom": {"Ga136–O153": 2.74}}]}}, "run_times": ["r²SCAN relaxation in our DFT code, 45 runs (265 to 267 atoms): 59 to 2,345 s each on 16 vCPUs (AMD EPYC, Intel Xeon, Intel Xeon 6975P-C, Intel Xeon Platinum 8259CL).", "search of the defect's forms with the learned potential PET-MAD, 6 runs (265 to 267 atoms): 220 to 628 s each on 16 vCPUs (AMD EPYC, Intel Xeon).", "r²SCAN single point with a search for lower states in our DFT code, 6 runs (265 to 267 atoms): 203 to 795 s each on 16 vCPUs (AMD EPYC, Intel Xeon).", "r²SCAN rough single points on the proposed forms in our DFT code, 16 runs (265 to 267 atoms): 98 to 422 s each on 16 vCPUs (AMD EPYC, AMD EPYC 9755, Intel Xeon).", "relaxations with a learned potential, and not DFT, 16 runs (265 to 267 atoms): 7 to 15 s each on one shared H100.", "HSE06 relaxation in our DFT code, 6 runs (265 to 267 atoms): 371 to 1,480 s each on 16 vCPUs (AMD EPYC, Intel Xeon).", "HSE06 single point with a search for lower states in our DFT code, 2 runs (265 to 266 atoms): 41 to 45 s each on one H200.", "HSE06 relaxation in our DFT code, 2 runs (265 to 267 atoms): 435 to 826 s each on 32 vCPUs (AMD EPYC).", "HSE06 single point with a search for lower states in our DFT code, 5 runs (265 to 267 atoms): 870 to 1,416 s each on 32 vCPUs (AMD EPYC, Intel Xeon).", "HISS single point with a search for lower states in our DFT code, 2 runs (265 atoms): 1,234 to 3,533 s each on 32 vCPUs (Intel Xeon).", "HISS single point with a search for lower states in our DFT code, 2 runs (265 to 266 atoms): 55 to 93 s each on one H200.", "TASK single point with a search for lower states in our DFT code, 4 runs (265 to 266 atoms): 142 to 597 s each on 16 vCPUs (AMD EPYC, Intel Xeon).", "r²SCAN relaxation in our DFT code, 17 runs (266 atoms): 12 to 25 s each on one H100.", "r²SCAN single point with a search for lower states in our DFT code, 4 runs (266 atoms): 13 to 17 s each on one H100.", "HSE06 relaxation in our DFT code, 3 runs (266 atoms): 17 to 30 s each on one H100.", "HSE06 single point with a search for lower states in our DFT code, 3 runs (266 atoms): 42 to 47 s each on one H100.", "HISS single point with a search for lower states in our DFT code, 3 runs (266 atoms): 57 to 61 s each on one H100.", "TASK single point with a search for lower states in our DFT code, 3 runs (266 atoms): 14 to 20 s each on one H100."]}